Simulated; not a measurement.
{"step": "Ti(C6H6)2* → Ti(C6H6)* + C6H6*", "abbreviations": {"C6H6": "benzene, C6H6"}, "face": "C54-TiSi₂(111)", "about": "Part of a network of reactions for the thermal atomic layer deposition of TiSi2 on itself. The slab was cut from the crystal at rev-vdW-DF2's lattice (a = 4.805, b = 8.267, c = 8.541 Å), and is 6.9 Å thick, with its lowest 42% of atoms held and Si outermost. In rev-vdW-DF2 it had the lowest surface energy of 26 endings of 9 low-index faces that aren't polar, each in its smallest cell, at chemical potentials midway between those of the film's equilibria with its two neighbouring solids. In rev-vdW-DF2's tests of this slab with Cl, CO and an adatom, a finer k-mesh than the energies' moved an energy of adsorption by up to 0.01 eV (1.1%), a wider cell (where the site was the same) by 0.006 eV (0.5%), and more held layers by 0.04 eV (3.5%), where the percentages are of those energies' mean size. The film is taken to be this form of the crystal, though it may grow in another, or be amorphous.", "method": "Plane-wave PAW DFT in our DFT code. rev-vdW-DF2 made the structures and vibrations, from starts that learned potentials proposed, and r²SCAN+rVV10, optB88-vdW and RPBE are single points on those structures. optB88-vdW is close kin to rev-vdW-DF2, so their agreement shows little, and RPBE has no dispersion, so it binds large fragments too weakly. A star marks what is adsorbed. Each fragment is alone in its cell on a clean face, where a film that grows is crowded and rough. Energies are electronic, with no zero-point energy unless they say so. The slab is Ti32Si64, with its lowest 40 atoms held, in a cell of 1.82 nm² by 27.5 Å, with a dipole correction. Its k-mesh is 2×2 shifted for structures and 2×2 shifted for energies, which are extrapolated from a Gaussian smearing of 0.2 eV. Each energy had a search for lower electronic states. rev-vdW-DF2's also tested for a magnet, and the other methods have spin only where it found one. Wavenumbers are with the slab held still, so by the reduced mass the stretch of a bond to one of its atoms is too low, by up to about half where that atom is much the lighter. Reactants and products are each at their lowest found, and apart, from runs that aren't among those timed here. For a metal complex that any cycle doses, a whole silane, H2, O2, O3 and N2O, that is only among the forms in which it lands from the gas. Free molecules and solids were relaxed in rev-vdW-DF2 too, in cells and meshes of their own, and each method has one cutoff for them and the slab. Atoms count as bonded within 1.22 times the sum of their covalent radii plus 0.1 Å, and hollows of different stacking aren't told apart.", "search": "The learned potential PET-MAD began 32 scans, and refined the lowest, which it also tried at 24 other places. Another learned potential climbed from 32 copies of the lowest tops. DFT tried 2 of the lowest paths, and a lower one may exist. Moves between sites and conformers are taken to be faster than the step. One calculator jumped between all these structures, which is the likely cause of any warning on its trajectory's energy.", "known_errors": ["Against 15 barriers of small molecules on Ru, Rh, Ir and NiAl, derived from measurements (three are those of functionals that match molecular beams, one of them RPBE), the mean absolute error was 0.41 eV (46% of the mean size) in rev-vdW-DF2, 0.50 (55%) in r²SCAN+rVV10, 0.35 (39%) in optB88-vdW and 0.16 (18%) in RPBE. On average rev-vdW-DF2 put the 7 from the gas 0.56 eV (77%) too low, the 5 splittings on the surface 0.29 eV (31%) too low and the 3 recombinations 0.28 eV (22%) too high. In rev-vdW-DF2, 29 differences between them of over 0.2 eV (0.87 on average) were 58% off, and 86% had the right sign. So rev-vdW-DF2 missed our pass mark (0.2 eV and 25%, with differences under 50% off and 85% right in sign). RPBE met it. Trends between faces are barely tested. No measured case had a halogen, a precursor or a large ligand, or was on Mo or a silicide.", "In all 26 whole reactions that were checked against tabulated enthalpies (of metal halides, carbonyls and RuO₄), all four methods put the way from the gaseous precursor to the film too far uphill, by a mean 1.6 to 1.9 eV a molecule (47% to 57% of the mean size). Their spread doesn't show this error, and how it's shared among the steps is unknown.", "A random 162 steps were searched again on PET-MAD alone, about three times as hard and from another seed. In rev-vdW-DF2 its top was over 0.1 eV lower (about 14% of a typical barrier) in 24, and that much higher in 11. Only 10 of the lower ones were converged saddles that lead to the products, and those were at most 0.5 eV lower.", "As a test of the program alone, VASP made r²SCAN+rVV10 single points on the same structures for 1099 steps of smaller fragments without spin. Its barriers differed from our DFT code's by a mean 0.004 eV (0.6% of their mean size), and by at most 0.03."], "outcome": "The top is a saddle that was converged on DFT's forces, with a negative curvature along its mode. DFT relaxations from its two sides gave the structures before and after it. Those could stop at 0.05 eV/Å, so either may be a shelf and no true minimum. The saddle's mode hardly changes the reacting Ti–C distance, so it's mainly another motion, such as a turn, a slide or an approach to the slab.", "top_above_the_reactants_eV": {"rev-vdW-DF2": 0.8, "r²SCAN+rVV10": 0.65, "optB88-vdW": 0.72, "RPBE": 0.62, "range": "0.18 eV, 26% of their mean size (0.15 eV without RPBE)"}, "top_above_the_free_molecule_eV": {"rev-vdW-DF2": -0.26, "r²SCAN+rVV10": -0.51, "optB88-vdW": -0.44, "RPBE": 0.86, "range": "1.37 eV, 265% of their mean size (0.25 eV without RPBE)", "signs": "differ, but only by RPBE's"}, "reaction_energy_eV": {"rev-vdW-DF2": -1.5, "r²SCAN+rVV10": -1.47, "optB88-vdW": -1.55, "RPBE": -1.67, "range": "0.20 eV, 13% of their mean size (0.08 eV without RPBE)", "signs": "agree"}, "rates": {"about": "By transition-state theory, at kT/h over the highest in free energy of the top and the two sides, with no tunnelling, diffusion or count of equivalent paths. Where two fragments meet, a constant is per site, and is to be multiplied by both coverages. The adsorbate's atoms vibrate harmonically on a rigid slab, with imaginary modes and those under 50 cm⁻¹ raised to that, which understates the entropy of what is loosely bound.", "°C": [200, 300, 400], "forward": {"rev-vdW-DF2_zero_point_change_to_the_top_eV": -0.02, "rev-vdW-DF2_prefactor_over_the_top_at_300_°C_per_s": "1.5e+13", "log10_rate_constant_per_s": {"rev-vdW-DF2": [4.8, 6.3, 7.4], "r²SCAN+rVV10": [6.4, 7.6, 8.5], "optB88-vdW": [5.7, 7.0, 8.0], "RPBE": [6.7, 7.9, 8.7], "range": [1.9, 1.6, 1.3], "range_without_RPBE": [1.6, 1.3, 1.1]}}, "backward": {"rev-vdW-DF2_zero_point_change_to_the_top_eV": -0.05, "rev-vdW-DF2_prefactor_over_the_top_at_300_°C_per_s": "9.2e+11", "log10_rate_constant_per_s": {"rev-vdW-DF2": [-12.0, -7.8, -4.8], "r²SCAN+rVV10": [-10.1, -6.2, -3.5], "optB88-vdW": [-11.6, -7.5, -4.6], "RPBE": [-11.9, -7.7, -4.8], "range": [1.9, 1.6, 1.3], "range_without_RPBE": [1.9, 1.6, 1.3]}}, "from_the_gas": {"about": "Of an ideal gas that is trapped at every collision, and then either leaves or takes this step, on 15 sites a nm².", "collisions_per_site_and_s_at_10_Pa": [5700.0, 5100.0, 4700.0], "log10_chance_per_collision": {"rev-vdW-DF2": [-2.3, -2.5, -2.6], "r²SCAN+rVV10": [-0.2, -0.5, -0.8], "optB88-vdW": [-0.5, -0.9, -1.2], "RPBE": [-14.2, -12.4, -11.0], "range": [14.0, 11.9, 10.2], "range_without_RPBE": [2.1, 2.0, 1.8]}}}, "in_rev-vdW-DF2": {"apart": {"Ti(C6H6)2*": "Ti to 1 Si", "Ti(C6H6)*": "Ti to 4 Si and 1 Ti", "C6H6*": "no bond to the slab"}, "along_the_path": {"before": {"eV_against_the_top_on_the_structures_mesh": -0.8, "parting_Ti1–C10_Å": 2.37, "bonded": "Ti to 1 Si"}, "top": {"eV_against_the_top_on_the_structures_mesh": 0.0, "parting_Ti1–C10_Å": 2.35, "bonded": "Ti to 1 Si"}, "after": {"eV_against_the_top_on_the_structures_mesh": -2.27, "parting_Ti1–C10_Å": 5.56, "bonded": "Ti to 4 Si and 1 Ti"}}, "at_the_top": {"bonds_to_the_slab_Å": {"Ti1–Si(s)": [2.62]}, "own_bonds_Å": {"C2–C4": 1.4, "C4–C6": 1.4, "Ti1–C8": 2.57, "C6–C8": 1.4, "Ti1–C10": 2.35, "C8–C10": 1.42, "Ti1–C12": 2.58, "C2–C12": 1.4, "C10–C12": 1.41, "Ti1–C14": 2.35, "Ti1–C16": 2.33, "C14–C16": 1.42, "Ti1–C18": 2.36, "C16–C18": 1.41, "Ti1–C20": 2.32, "C18–C20": 1.42, "Ti1–C22": 2.37, "C20–C22": 1.42, "Ti1–C24": 2.39, "C14–C24": 1.42, "C22–C24": 1.41}, "bader_charge_e": 0.64, "bader_charges_e": {"Ti1": 1.29, "C2": -0.03, "C4": -0.03, "C6": -0.03, "C8": -0.11, "C10": -0.18, "C12": -0.11, "C14": -0.14, "C16": -0.13, "C18": -0.11, "C20": -0.15, "C22": -0.13, "C24": -0.12}, "work_function_eV": {"clean": 4.68, "with_it": 3.45}, "moment_of_the_cell_μB": 1.62, "largest_move_of_a_slab_atom_Å": 0.28, "wavenumbers_cm-1": "127i 41 47 54 62 67 83 93 106 138 163 212 282 290 308 346 374 384 405 581 583 589 590 609 666 687 725 802 805 819 836 841 889 898 921 950 962 963 969 995 997 998 1004 1010 1023 1109 1124 1131 1133 1143 1153 1317 1318 1327 1361 1423 1431 1436 1443 1447 1462 1510 1543 3050 3070 3073 3082 3084 3087 3089 3092 3100 3102 3104 3113", "structure_Å": "Ti1 0.00 0.00 2.56; C2 0.71 2.33 4.33; H3 1.63 2.47 4.89; C4 -0.49 2.06 5.01; H5 -0.50 1.99 6.10; C6 -1.67 1.82 4.29; H7 -2.59 1.58 4.81; C8 -1.68 1.92 2.89; H9 -2.60 1.79 2.33; C10 -0.48 2.27 2.21; H11 -0.50 2.45 1.14; C12 0.72 2.45 2.94; H13 1.63 2.73 2.41; C14 -0.89 -2.15 2.85; H15 -1.78 -2.59 2.39; C16 -0.97 -1.47 4.09; H17 -1.94 -1.33 4.58; C18 0.20 -0.97 4.70; H19 0.13 -0.44 5.65; C20 1.45 -1.05 4.03; H21 2.34 -0.61 4.48; C22 1.54 -1.78 2.82; H23 2.50 -1.89 2.31; C24 0.38 -2.34 2.26; H25 0.45 -2.90 1.32; Si(s) -1.03 -0.46 0.20"}}, "notes": ["Whatever has over nine atoms other than H is in a wider cell than the rest. Each energy is taken against its own cell's clean slab.", "In RPBE the reactant lies above the free molecule at this structure, so that method's rates here mean little."], "run_times": ["a search for a fragment's poses with the learned potential PET-MAD (121 atoms): 1,454 s on 16 vCPUs (AMD EPYC).", "a search for a step's saddles with the learned potential PET-MAD (121 atoms): 2,450 s on 16 vCPUs (AMD EPYC).", "rev-vdW-DF2 search for a saddle and its ends in our DFT code, with the learned potential PET-MAD choosing the steps, 2 runs (121 atoms): 1,816 to 3,191 s each on 16 vCPUs (AMD EPYC).", "rev-vdW-DF2 relaxation of a slab in our DFT code (96 atoms): 48 s on 16 vCPUs (AMD EPYC).", "rev-vdW-DF2 single point on a slab in our DFT code, with a search for lower electronic states, 3 runs (96 to 121 atoms): 40 to 334 s each on 16 vCPUs (AMD EPYC, Intel Xeon).", "r²SCAN+rVV10 single point on a slab in our DFT code, with a search for lower electronic states, 2 runs (96 to 121 atoms): 135 to 232 s each on 16 vCPUs (AMD EPYC).", "optB88-vdW single point on a slab in our DFT code, with a search for lower electronic states, 2 runs (96 to 121 atoms): 49 to 444 s each on 16 vCPUs (AMD EPYC, Intel Xeon).", "RPBE single point on a slab in our DFT code, with a search for lower electronic states, 2 runs (96 to 121 atoms): 27 to 352 s each on 16 vCPUs (AMD EPYC, Intel Xeon).", "searches for saddles and their ends with a learned potential, and not DFT (121 atoms): 41 s on one shared H100.", "rev-vdW-DF2 force constants of an adsorbate by finite differences in our DFT code, 5 runs (121 atoms): 1,002 to 2,961 s each on 16 vCPUs (AMD EPYC, Intel Xeon)."]}